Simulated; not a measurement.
{"film": "amorphous MgAl₂O₄", "guest": "Pd", "charge": "+1", "method": "Plane-wave PAW DFT in our DFT code, at Γ, in fixed periodic cells with one added atom of the guest. Many starts were proposed by a learned potential, and r²SCAN found every structure here, with a cutoff of 330 eV, coarse grids and a held total spin. Energies are single points at those structures, with a free spin and the program's search for lower electronic states, in r²SCAN, r²SCAN+rVV10 and PBEsol at 570 eV, and in HSE06 and DD-PBE0 at 510 eV. (The cutoffs are smooth, and the program's warnings quote their upper ends, 10% higher.) Another method may prefer another site, spin or path than r²SCAN's. DD-PBE0 is PBE0 with 1/ε∞ of exact exchange, here 0.36. A full shell with a wide gap was tested for a magnetic state only in r²SCAN. There is no spin–orbit coupling, and no thermal or zero-point term. A cell's highest filled and lowest empty Kohn–Sham levels are given where they lie at the guest, shifted for its images, which can put them outside the gap.", "cells": "The film is modelled by 6 periodic cells, with no surface, which were chosen from 8 for a low energy and a wide gap. First the learned potential PET-MAD-S 1.6 quenched them from the melt at a median rate of about 60 K/ps, with springs to keep hot anions from pairing. r²SCAN, in an earlier build of our DFT code, then aged each by keeping whichever of over 100 local disturbances lowered it, and r²SCAN+rVV10 relaxed it to zero stress. This record uses 2 of them.", "check_against_measurements": "This film and charge haven't been checked. In the method's main check, which it missed, singly charged ions' barriers in SiO₂ and As₂Se₃ were about a quarter too low. Six looser comparisons were from 56% too low to 31% too high, and four disputed or doubtful measurements were missed by factors of 2 to 9.", "known_errors": "Cells' barriers scatter by a median 21% of their mean. A missed chain leaves a barrier too high, and a missed site too low. Searched twice as hard from another seed, 11 barriers under 2.8 eV moved by a mean of 7% (37% at worst). Higher ones are usually too high: 11 moved by a mean of 12% (39% at worst), mostly downwards. The RPA, at r²SCAN's structures, differed from 113 full shells' barriers by a mean of 4%, and VASP's r²SCAN from 14 barriers by 1%. In cells four times as large, 9 barriers at charge +1 moved by a mean of 1.4%, and 3 other saddles weren't found again. Real films have rarer and deeper traps, and other defects, than a few small cells do.", "film_alone": {"atoms_in_a_cell": {"Al": 30, "Mg": 15, "O": 60}, "density_g_per_cm3": 3.11, "r²SCAN_permittivity_at_Γ_as_a_median_of_three_cells": {"static": 8.49, "optical": 2.79}, "gap_at_Γ_eV": {"r²SCAN": 4.29, "r²SCAN+rVV10": 4.22, "PBEsol": 3.54, "HSE06": 5.33, "DD-PBE0": 7.17}}, "definitions": "A cell's barrier is the highest top on the lowest chain of hops found that takes the guest from its lowest site to a site at least 10 Å away, and counts from the lowest site. The search, in r²SCAN, pulled the guest from the low sites in many directions, ran elastic bands between some of them, converged the saddles that mattered, and relaxed to both sides of each. The other methods were run only at the first site and r²SCAN's one or two highest tops, so they can miss their own highest. It's that atom's own barrier, with no field and no other defect. The charge is the whole cell's, and the barrier has no correction for its images. The film's strain energy is that of its atoms as they stand, with the guest taken away, over the untouched film. Its lasting change compares the last site with the first, each emptied and relaxed. Two of the film's atoms count as bonded up to 0.33 Å over their covalent radii's sum, unless both are Si, Ge, B or P and they share two or more N, O or C neighbours. A bond is listed as broken or made only if their distance also changes by over 0.5 Å, and a metal's contacts with metals, Si or Ge aren't listed.", "this_charge's_mean_energy_over_the_stablest_at_mid-gap_eV": {"r²SCAN": 0.0, "HSE06": 0.0}, "mean_barrier_eV": {"r²SCAN": 2.29, "r²SCAN+rVV10": 2.31, "PBEsol": 2.11, "HSE06": 2.29, "DD-PBE0": 2.31}, "methods_spread_percent_of_r²SCAN's": 9, "methods_agree_on_the_cells'_order": true, "rates": {"about": "log₁₀ of the rate a second of such a move, from each method's mean barrier, with an assumed prefactor of 10¹³ a second, no field, and the film and the charge unchanged. An error of 0.2 eV is 1.5 powers of ten at 400 °C.", "100 °C": {"r²SCAN": -17.9, "r²SCAN+rVV10": -18.2, "PBEsol": -15.5, "HSE06": -17.9, "DD-PBE0": -18.2, "r²SCAN's_slowest_and_fastest_cells": [-18.8, -17.2]}, "400 °C": {"r²SCAN": -4.1, "r²SCAN+rVV10": -4.3, "PBEsol": -2.8, "HSE06": -4.1, "DD-PBE0": -4.3, "r²SCAN's_slowest_and_fastest_cells": [-4.6, -3.8]}}, "by_cell": {"cell 1": {"search": "5 paths that a learned potential proposed, 229 pulls and 10 bands met 97 sites and 31 converged saddles, in 7,618 force calls, of which the last 3,568 gained little or nothing.", "barrier_eV": {"r²SCAN": 2.35, "r²SCAN+rVV10": 2.38, "PBEsol": 2.26, "HSE06": 2.35, "DD-PBE0": 2.35}, "r²SCAN": {"lowest_site": {"film's_bonds_changed": "none", "neighbours_Å": "O 2.17, O 2.26, O 2.28, O 2.40, Al 2.48", "guest's_Bader_charge_e": 0.41, "cell's_moment_μB": 1.0, "guest's_Hirshfeld_moment_μB": 0.73, "highest_filled_level": {"over_the_film's_valence_edge_eV": 0.52, "share_on_the_guest": 0.71}, "lowest_empty_level": {"over_the_film's_valence_edge_eV": 2.06, "share_on_the_guest": 0.7}, "film's_strain_energy_eV": 0.56, "atoms_within_3.6_Å_of_the_guest_xyz": "O -0.93 -0.71 1.82; O -1.99 -0.71 -0.83; O 1.39 -0.52 -1.73; O 0.47 2.33 0.38; Al 2.42 -0.55 -0.14; Al -0.90 2.53 -0.78; O 2.24 -0.45 1.67; O 1.68 -2.37 -0.16; Al -1.41 -0.25 -2.56; Al -2.15 -1.74 1.00; O -1.51 1.49 -2.08; Al -3.04 0.60 -0.24; Mg 0.86 -1.55 2.57; Al 0.89 -2.32 -1.95; O 2.89 1.18 -0.59; O -2.39 2.13 0.30; Al 2.21 2.59 0.14; Mg 2.04 1.32 -2.40; O -0.79 -1.96 -2.71; Al -1.21 0.32 3.25; O -1.65 -3.16 0.04"}, "highest_top": {"distance_from_the_lowest_site_Å": 5.9, "film's_bonds_changed_since_then": {"broken": {"Al–O": 4, "Mg–O": 1}, "made": {"Al–O": 2, "Mg–O": 2}}, "neighbours_Å": "O 2.08, O 2.08, O 2.10, Al 2.31, O 2.56", "guest's_Bader_charge_e": 0.29, "cell's_moment_μB": 1.0, "guest's_Hirshfeld_moment_μB": 0.58, "highest_filled_level": {"over_the_film's_valence_edge_eV": 1.06, "share_on_the_guest": 0.44}, "lowest_empty_level": {"over_the_film's_valence_edge_eV": 2.28, "share_on_the_guest": 0.53}, "film's_strain_energy_eV": 3.28, "atoms_within_3.6_Å_of_the_guest_xyz": "O -1.36 0.71 -1.41; O 1.41 -1.45 -0.47; O 0.88 -0.12 1.90; Al -1.61 1.28 1.07; O -2.15 -0.50 1.30; O -0.26 2.49 0.91; Al -1.42 -0.92 -2.17; Mg 1.68 1.65 1.55; Al 2.28 -1.27 1.13; Al 1.79 -1.17 -2.13; O 0.36 -0.58 -2.96; O 3.02 0.52 0.53; Al -1.04 2.27 -2.06; Al -0.12 0.43 3.32; O -2.96 -1.42 -1.03; O -1.59 1.36 2.84; O 1.29 -2.74 1.93"}, "hops": [{"top_eV": 1.83, "neighbours_at_the_top_Å": "O 2.08, O 2.26, O 2.37, O 2.41, Al 2.56, O 2.61, Mg 2.62", "next_site_eV": 1.06, "neighbours_there_Å": "O 1.98, O 2.05, O 2.29, Mg 2.57", "guest_moves_Å": 4.3, "film's_largest_move_Å": 1.3, "lesser_sites_passed": 7}, {"top_eV": 2.28, "neighbours_at_the_top_Å": "O 2.02, O 2.06, O 2.50, O 2.52", "next_site_eV": 0.65, "neighbours_there_Å": "O 2.04, O 2.14, O 2.45, O 2.49, Mg 2.59, Mg 2.69, Mg 2.76", "guest_moves_Å": 2.7, "film's_largest_move_Å": 2.3, "lesser_sites_passed": 5}, {"top_eV": 2.24, "neighbours_at_the_top_Å": "O 2.05, O 2.08, O 2.19, O 2.39, Al 2.59, Al 2.63, Al 2.66", "next_site_eV": 1.13, "neighbours_there_Å": "O 2.00, O 2.05, O 2.24, Al 2.43, O 2.56, O 2.59, Al 2.67", "guest_moves_Å": 2.9, "film's_largest_move_Å": 2.3, "lesser_sites_passed": 5}, {"top_eV": 2.35, "neighbours_at_the_top_Å": "O 2.08, O 2.08, O 2.10, Al 2.31, O 2.56", "next_site_eV": 0.65, "neighbours_there_Å": "O 2.21, O 2.31, O 2.44, O 2.56, Al 2.60, Al 2.80, Al 3.04", "guest_moves_Å": 3.5, "film's_largest_move_Å": 1.1, "lesser_sites_passed": 3}, {"top_eV": 1.41, "neighbours_at_the_top_Å": "O 2.18, O 2.37, O 2.47, Al 2.55, O 2.57, Al 2.75, Mg 2.76, Al 2.87", "next_site_eV": 0.88, "neighbours_there_Å": "O 2.10, O 2.13, O 2.26, O 2.27, Al 2.56", "guest_moves_Å": 1.9, "film's_largest_move_Å": 0.6}, {"top_eV": 2.04, "neighbours_at_the_top_Å": "O 2.12, O 2.18, O 2.34, Al 2.45, Mg 2.47, O 2.48, Al 2.53, O 2.56, O 2.57", "next_site_eV": 1.24, "neighbours_there_Å": "O 2.16, O 2.21, O 2.21, O 2.41, Mg 2.49, Al 2.51, O 2.56, Mg 2.68", "guest_moves_Å": 2.1, "film's_largest_move_Å": 1.2}], "film's_bonds_changed_at_the_end": {"broken": {"Al–O": 1, "Mg–O": 1}, "made": {"Mg–O": 2}}, "lasting_change_in_the_film_eV": 0.0}}, "cell 2": {"search": "480 pulls and 25 bands met 90 sites and 22 converged saddles, in 9,997 force calls, of which the last 3,874 gained little or nothing.", "barrier_eV": {"r²SCAN": 2.24, "r²SCAN+rVV10": 2.24, "PBEsol": 1.97, "HSE06": 2.23, "DD-PBE0": 2.28}, "r²SCAN": {"lowest_site": {"film's_bonds_changed": "none", "neighbours_Å": "O 2.24, O 2.30, O 2.31, O 2.38", "guest's_Bader_charge_e": 0.52, "cell's_moment_μB": 1.0, "guest's_Hirshfeld_moment_μB": 0.77, "highest_filled_level": {"over_the_film's_valence_edge_eV": 0.56, "share_on_the_guest": 0.82}, "lowest_empty_level": {"over_the_film's_valence_edge_eV": 2.47, "share_on_the_guest": 0.73}, "film's_strain_energy_eV": 0.57, "atoms_within_3.6_Å_of_the_guest_xyz": "O 0.34 0.18 2.20; O 1.98 1.17 0.03; O -0.59 -0.37 -2.20; O -2.35 0.37 -0.07; Al -2.04 0.54 -1.80; Mg 2.33 0.64 1.95; Mg -2.69 -1.59 0.21; Al 1.37 2.85 0.04; Al -0.83 -0.94 2.99; O 2.03 -0.24 -2.53; O 0.02 3.05 1.17; Al -0.19 1.97 2.61; Al 2.85 0.86 -1.53; O -1.90 -1.98 1.97; O -1.92 1.46 2.39; Al -2.73 1.81 0.91; Al -0.74 -2.14 -2.53; O -2.13 -2.52 -1.40; O 0.57 -3.04 -1.82"}, "highest_top": {"distance_from_the_lowest_site_Å": 6.3, "film's_bonds_changed_since_then": {"broken": {"Mg–O": 1}, "made": {"Mg–O": 1}}, "neighbours_Å": "O 2.11, O 2.22, O 2.37, O 2.39, O 2.43, Mg 2.64, Mg 2.70", "guest's_Bader_charge_e": 0.43, "cell's_moment_μB": 1.0, "guest's_Hirshfeld_moment_μB": 0.74, "highest_filled_level": {"over_the_film's_valence_edge_eV": 0.73, "share_on_the_guest": 0.69}, "lowest_empty_level": {"over_the_film's_valence_edge_eV": 1.98, "share_on_the_guest": 0.71}, "film's_strain_energy_eV": 1.47, "atoms_within_3.6_Å_of_the_guest_xyz": "O -0.32 0.09 -2.08; O 0.64 -1.37 1.62; O 2.34 0.36 0.06; O -2.35 -0.45 -0.03; O -0.42 1.12 2.12; Al -1.95 0.46 -1.57; Mg 1.51 1.00 -1.92; Mg -1.15 -0.86 2.29; Al 2.16 -0.51 1.59; O 1.05 -2.55 -1.57; O 0.81 3.03 -0.99; Al 0.14 -1.47 -2.95; Al -1.77 2.19 1.84; Mg -2.28 -2.62 -0.34; Al 0.41 -3.13 1.49; O -1.41 -2.89 1.49; O -1.48 -2.30 -2.28"}, "hops": [{"top_eV": 1.69, "neighbours_at_the_top_Å": "O 2.07, O 2.18, O 2.41, Al 2.56, O 2.59", "next_site_eV": 1.07, "neighbours_there_Å": "O 2.06, O 2.20, O 2.32, Mg 2.68", "guest_moves_Å": 4.7, "film's_largest_move_Å": 0.4, "lesser_sites_passed": 2}, {"top_eV": 2.24, "neighbours_at_the_top_Å": "O 2.11, O 2.22, O 2.37, O 2.39, O 2.43, Mg 2.64, Mg 2.70", "next_site_eV": 1.63, "neighbours_there_Å": "O 2.06, O 2.06, O 2.17, Mg 2.94", "guest_moves_Å": 2.8, "film's_largest_move_Å": 0.5, "lesser_sites_passed": 1}, {"top_eV": 2.12, "neighbours_at_the_top_Å": "O 2.09, O 2.38, O 2.38, O 2.50, O 2.52, O 2.63, Al 2.66, Mg 2.88", "next_site_eV": 1.6, "neighbours_there_Å": "O 2.08, O 2.15, O 2.38, Mg 2.59", "guest_moves_Å": 2.3, "film's_largest_move_Å": 1.9, "lesser_sites_passed": 1}, {"top_eV": 2.23, "neighbours_at_the_top_Å": "O 2.13, O 2.23, O 2.29, O 2.43, O 2.52, Al 2.62, Mg 2.74", "next_site_eV": 1.94, "neighbours_there_Å": "O 2.07, O 2.15, O 2.20, O 2.31, Mg 2.70", "guest_moves_Å": 1.7, "film's_largest_move_Å": 1.2, "lesser_sites_passed": 1}], "film's_bonds_changed_at_the_end": {"broken": {"Mg–O": 1}, "made": {"Mg–O": 1}}, "lasting_change_in_the_film_eV": 0.0}}}, "doubts": ["Some of these results are doubtful; see the notes after them."], "notes_on_the_results": {"doubts": ["In cell 1 the guest leaves the film damaged, so a lower way probably exists, which may be a collective one."]}, "run_times": ["further relaxations at one charge, in r²SCAN at the searches' cutoff, in our DFT code, 2 runs (106 atoms): 79 to 93 s each on one H100.", "a stretch of the search for hops, in r²SCAN at the searches' cutoff, in our DFT code, 4 runs (106 atoms): 608 to 1,220 s each on one H100.", "searches for saddles and their ends with a learned potential, and not DFT, 2 runs (106 atoms): 258 to 341 s each on one shared H100.", "saddles from proposed paths, in r²SCAN at the searches' cutoff, in our DFT code (106 atoms): 180 s on one H100.", "single points in r²SCAN, with the search for lower states, in our DFT code, 7 runs (105 to 106 atoms): 53 to 580 s each on 8 vCPUs (AMD EPYC 9755).", "single points in r²SCAN, then r²SCAN+rVV10, then PBEsol, with the search for lower states, in our DFT code, 6 runs (106 atoms): 138 to 241 s each on 8 vCPUs (AMD EPYC 9755).", "single points in HSE06, then DD-PBE0, with the search for lower states, in our DFT code, 6 runs (106 atoms): 27 to 32 s each on one H100.", "relaxations of the film with the guest taken out, in r²SCAN at the searches' cutoff, in our DFT code, 2 runs (105 atoms): 153 to 177 s each on 4 vCPUs (AMD EPYC 9755).", "bands that could complete a lower chain, in r²SCAN at the searches' cutoff, in our DFT code, 2 runs (106 atoms): 33 to 113 s each on one H100."]}